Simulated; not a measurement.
{"formula": "Ca2BiCrO6", "space_group": "Cmc2_1", "property": "Bader charges", "method": {"name": "r²SCAN+U (U = 1 eV on Cr), with Bader's analysis of the density", "program": "our DFT code", "known_error": "In our tests on over 100 crystals, our DFT code's and VASP's mean charges of an element differed by 0.01 e in the median, and by about 0.3 e at most, in perchlorates, where our DFT code's match a calculation with all the electrons."}, "notes": ["Sites are numbered by element in the order of the structure's list, and are given only where an element's atoms differ by 0.05 e or more.", "A Bader charge is not an oxidation state: in a salt it's usually smaller, and in an alloy it also counts how the atoms share the space.", "Our own script averages the atoms' charges, and gives any maximum of the density on a bond between two like atoms of a non-metal or metalloid to those atoms.", "The values leave out spin–orbit coupling.", "The remaining notes are on the crystal's structure and ground state.", "r²SCAN+U can choose the wrong magnetic order, or give one to a crystal that really has none."], "caution": "The crystal's structure or ground state is in some doubt; see the notes after the results.", "values": {"mean_charges_e": {"Ca": 1.62, "Bi": 1.91, "Cr": 2.06, "O": -1.2}, "charges_of_unlike_sites_e": {"O1": -1.16, "O2": -1.15, "O3": -1.32, "O4": -1.13}, "mean_basin_volumes_Å3": {"Ca": 12.1, "Bi": 19.9, "Cr": 7.9, "O": 15.6}}, "structure": {"cell": {"a": 8.881, "b": 11.819, "c": 5.537}, "sites": [["Ca", "8b", 0.1955, 0.105, 0], ["Bi", "4a", 0, 0.4088, 0.0163], ["Cr", "4a", 0, 0.1851, 0.4521], ["O", "4a", 0, 0.0508, 0.3339], ["O", "4a", 0, 0.1827, 0.758], ["O", "8b", 0.1519, 0.4951, 0.7538], ["O", "8b", 0.1526, 0.2484, 0.3246]], "relaxed_in": "r²SCAN+U (U = 1 eV on Cr)", "starting_structure": "a calculated one from the Open Quantum Materials Database"}, "ground_state": {"method": "r²SCAN+U", "program": "our DFT code", "energy_above_hull_meV_per_atom": 0, "magnetic_order": "ferromagnetic", "kind_of_order_is_decided_in_this_method": false}, "notes_on_the_results": {"notes": ["The remaining notes are on the crystal's structure and ground state.", "The magnetic order is undecided, since the lowest states are too close to rank with confidence.", "The gap depends on the order: in r²SCAN+U and on the same k-points, another state, with opposed spins and no net moment, has a gap that is 0.06 eV wider.", "In our tests on oxides of tetravalent or pentavalent Cr, so narrow a gap in r²SCAN with a U was typically a quarter of HSE06's. So it may be several times too narrow, though the only one that we could set against measurement was too wide."]}, "run_times": {"this_property": ["Our DFT code, r²SCAN+U single point with Bader charges (20 atoms, 160 k-points, spin-polarised): 51 s on 16 vCPUs (AMD EPYC)."]}}